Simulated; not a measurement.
{"formula": "Ca4MgGa3", "space_group": "P4/mmm", "property": "orbital make-up of the electronic states", "method": {"name": "r²SCAN, with Löwdin's projections of the states", "program": "our DFT code", "known_error": "In our tests on 61 crystals, our DFT code and VASP agreed within 0.05 eV on a centre and 1 point on a share nine times in ten, but another choice of orbitals often changes a share by 10 to 60% of itself, and typically moves a centre by 0.1 eV, or by 0.3 for an early metal's d and 0.7 for a metal's p."}, "notes": ["Our DFT code projects the states on free atoms' orbitals, made orthogonal by Löwdin's method, and our own script averages over energy, so counts and shares are approximate.", "A shell's centre is the mean energy of the middle 80% of its filled states, over all its element's atoms, and its marks are the means around their 10% and 90% points. Its count includes its share of the bonds, so a formally empty shell has one too.", "Energies are from the Fermi level, and states are counted down to −17 eV. A shell may have gaps between its marks, so its centre is a mean and needn't be a level. Weight in a distant band can pull a mark far out, and the centre too.", "Densities of states are of both spins, and are converged to about 5%, except beside narrow peaks and in dips. Those at the Fermi level are averaged over about 0.1 eV, so beside a steep edge they take in its tail.", "The rest of the states lies in shells that aren't named, such as most elements' outer s, or in no orbital, as between the atoms. Most metals' empty p shells aren't projected on, so their neighbours' counts and shares take in part of that weight.", "The empty d shell of Ca is projected on for the shares, and not for the counts.", "The d shell of Ca is wide enough to take in part of the neighbours' states, so its weight at the Fermi level can be too high."], "structure": {"cell": {"a": 5.261, "c": 7.377}, "sites": [["Ca", "4i", 0, 0.5, 0.2618], ["Mg", "1a", 0, 0, 0], ["Ga", "1b", 0, 0, 0.5], ["Ga", "1c", 0.5, 0.5, 0], ["Ga", "1d", 0.5, 0.5, 0.5]], "relaxed_in": "r²SCAN", "starting_structure": "a calculated one from the Alexandria database"}, "values": {"filled_shells": {"Ga 4s": {"electrons_per_atom": 1.6, "centre_eV": -5.76, "lower_mark_eV": -6.9, "upper_mark_eV": -3.1}, "Ga 4p": {"electrons_per_atom": 3.0, "centre_eV": -1.36, "lower_mark_eV": -3.5, "upper_mark_eV": -0.4}}, "states_at_the_fermi_level_per_eV_per_atom": 0.51, "mean_states_per_eV_per_atom_in_ranges_from_the_fermi_level": {"−1.5 to 0 eV": 0.65, "−0.3 to 0 eV": 0.39, "0 to 0.3 eV": 0.39, "0 to 1.5 eV": 0.45}, "shares_at_the_fermi_level_percent": {"Ga 4p": 46, "Ca 3d": 40, "Ga 4s": 3, "the rest": 11}, "states_at_the_fermi_level_per_eV_per_atom_of_its_element": {"Ca 3d": 0.4, "Ga 4s": 0.039, "Ga 4p": 0.62}}, "ground_state": {"method": "r²SCAN", "program": "our DFT code", "energy_above_hull_meV_per_atom": 61, "magnetic_order": "none"}, "notes_on_the_results": {"notes": ["Within 1.5 eV of the Fermi level the density of states, per eV and atom and averaged over about 0.1 eV, is highest (0.85) at −1.10 eV. It stays above half of that from −1.68 to −0.28 eV, which reaches beyond those 1.5 eV. Within 1.5 eV of the Fermi level it is lowest (0.32) at +0.25 eV."]}, "run_times": {"this_property": ["Our DFT code, r²SCAN single point with density of states, 2 runs (8 atoms, 245 k-points, 1,521-point k-mesh for the density of states): 13 to 14 s each on 16 vCPUs (AMD EPYC).", "Of these, the runs added for the analysis of the shells (methods run: r²SCAN) used 3.5 vCPU-minutes.", "Of these, the runs added for the analysis of the Fermi level (methods run: r²SCAN) used 3.7 vCPU-minutes.", "A calculation may also rest on runs that weren't added for it."]}}